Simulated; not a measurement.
{"formula": "LiIn", "space_group": "Fd-3m", "property": "the elastic constants, and the bulk, shear and Young's moduli", "method": {"name": "small strains, starting from the crystal as relaxed in r²SCAN", "program": "VASP 6.6.1", "run_in": "r²SCAN", "as_run": ["VASP strained the relaxed crystal, in r²SCAN."], "in_general": "The cell is strained slightly along each independent direction, its atoms are relaxed, and the elastic constants are read from the stresses, in the ground state's own method and magnetic order. The moduli are Hill's means for a dense polycrystal at 0 K. They say how a perfect crystal gives at first, and nothing of when it yields or breaks. Our DFT code, VASP or ABINIT gives the forces and stresses, and our own scripts fit the constants to them. Outside our DFT code they also relax the atoms, and they correct VASP's stress for its cutoff."}, "notes": ["VASP strained the relaxed crystal, in r²SCAN."], "caution": "Some of these results are doubtful; see the notes after them.", "values": {"bulk_modulus_in_GPa": 37, "shear_modulus_in_GPa": 20, "Young's_modulus_in_GPa": 51}, "structure": {"origin_choice": 2, "cell": {"a": 6.831}, "sites": [["Li", "8a", 0.125, 0.125, 0.125], ["In", "8b", 0.375, 0.375, 0.375]], "relaxed_in": "r²SCAN", "starting_structure": "a measured one from the Crystallography Open Database"}, "notes_on_the_results": {"notes": ["Elastic constants in GPa (atoms relaxed under strains of about 2%): C₁₁ = 47.4, C₁₂ = 32.3, C₄₄ = 37.8.", "A polycrystal, by Hill's mean: bulk modulus 37.3 GPa, shear modulus 20.1 GPa, Young's modulus 51.2 GPa, Poisson's ratio 0.27. The crystal is so anisotropic that the mean is only a rough guide, since Reuss's and Voigt's bounds put the shear modulus between 14.5 and 25.7 GPa."]}, "run_times": {"this_calculation": ["The learned potential PET-OMat, finite-difference Hessian to precondition DFT's relaxation, 2 runs (4 atoms): 9 s each on 4 vCPUs (AMD EPYC).", "VASP, r²SCAN relaxation in a fixed cell for the elastic constants, 2 runs (4 atoms, 15×15×15 k-mesh, 3 steps): 15 to 17 min each on 16 vCPUs (AMD EPYC).", "Together these used 8.5 vCPU-hours."]}}